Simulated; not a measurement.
{"formula": "CsTlGeBr2Cl2", "space_group": "I4mm", "property": "orbital make-up of the electronic states", "method": {"name": "r²SCAN+rVV10, with Löwdin's projections of the states", "program": "our DFT code", "known_error": "In our tests on 61 crystals, our DFT code and VASP agreed within 0.05 eV on a centre and 1 point on a share nine times in ten, but another choice of orbitals often changes a share by 10 to 60% of itself, and typically moves a centre by 0.1 eV, or by 0.3 for an early metal's d and 0.7 for a metal's p."}, "notes": ["Our DFT code projects the states on free atoms' orbitals, made orthogonal by Löwdin's method, and our own script averages over energy, so counts and shares are approximate.", "A shell's centre is the mean energy of the middle 80% of its filled states, over all its element's atoms, and its marks are the means around their 10% and 90% points. Its count includes its share of the bonds, so a formally empty shell has one too.", "Energies are from the valence-band top, and states are counted down to −17 eV. A shell may have gaps between its marks, so its centre is a mean and needn't be a level. Weight in a distant band can pull a mark far out, and the centre too.", "The shares of the highest filled and the lowest empty state are means over any states that are degenerate with them. Those within 0.3 eV can differ, since a flatter band nearby can outweigh that state.", "The rest of the states lies in shells that aren't named, such as most elements' outer s, or in no orbital, as between the atoms. Most metals' empty p shells aren't projected on, so their neighbours' counts and shares take in part of that weight.", "The empty d shell of Cs isn't projected on, so the other atoms' shares take in part of that weight.", "These states are calculated without spin–orbit coupling, which would split Br 4p, Cs 5p and Tl 6p.", "The remaining notes are on the crystal's structure and ground state.", "Without spin–orbit coupling, the gap in r²SCAN+rVV10 of a halide of Tl or Pb is typically about 10% too narrow."], "values": {"filled_shells": {"Cs 5p": {"electrons_per_atom": 6.0, "centre_eV": -8.03, "lower_mark_eV": -8.1, "upper_mark_eV": -7.7}, "Tl 6s": {"electrons_per_atom": 2.0, "centre_eV": -4.84, "lower_mark_eV": -5.7, "upper_mark_eV": -2.1}, "Tl 6p": {"electrons_per_atom": 0.7, "centre_eV": null, "lower_mark_eV": null, "upper_mark_eV": -2.1}, "Ge 4s": {"electrons_per_atom": 1.9, "centre_eV": -6.74, "lower_mark_eV": -10.9, "upper_mark_eV": -1.1}, "Ge 4p": {"electrons_per_atom": 1.6, "centre_eV": null, "lower_mark_eV": null, "upper_mark_eV": -2.4}, "Br 4p": {"electrons_per_atom": 5.5, "centre_eV": -2.51, "lower_mark_eV": -4.3, "upper_mark_eV": -1.8}, "Cl 3p": {"electrons_per_atom": 5.4, "centre_eV": -3.69, "lower_mark_eV": -6.1, "upper_mark_eV": -2.4}}, "shares_within_0.3_eV_of_the_valence_band_top_percent": {"Cl 3p": 39, "Ge 4s": 34, "Br 4p": 15, "Ge 4p": 7, "Tl 6p": 2, "Tl 6s": 1, "the rest": 3}, "shares_within_0.3_eV_of_the_conduction_band_bottom_percent": {"Ge 4p": 79, "Cl 3p": 3, "Br 4p": 2, "Tl 6p": 1, "the rest": 14}, "shares_of_the_highest_filled_state_percent": {"Cl 3p": 45, "Ge 4s": 36, "Br 4p": 13, "Ge 4p": 2, "Tl 6p": 1, "Tl 6s": 1, "the rest": 1}, "shares_of_the_lowest_empty_state_percent": {"Ge 4p": 82, "Br 4p": 2, "Tl 6p": 1, "the rest": 15}}, "structure": {"cell": {"a": 5.188, "c": 17.107}, "sites": [["Cs", "2a", 0, 0, 0], ["Tl", "2a", 0, 0, 0.277], ["Ge", "2a", 0, 0, 0.642], ["Br", "2a", 0, 0, 0.4619], ["Br", "2a", 0, 0, 0.7952], ["Cl", "4b", 0, 0.5, 0.1429]], "relaxed_in": "r²SCAN+rVV10", "starting_structure": "a calculated one from the Open Quantum Materials Database"}, "ground_state": {"method": "r²SCAN+rVV10", "program": "our DFT code", "energy_above_hull_meV_per_atom": 42, "magnetic_order": "none"}, "notes_on_the_results": {"notes": ["Part of Tl 6p lies far down, among the s bands, which pull its lower mark down to −15.7 eV, and can pull its centre too, which comes out at −5.30 eV, so neither is given as a value.", "Part of Ge 4p lies far down, among the s bands, which pull its lower mark down to −15.8 eV, and can pull its centre too, which comes out at −6.04 eV, so neither is given as a value.", "The highest energy at which Cs 5p holds most of the states is −7.85 eV, with no empty range between that and the next filled states."]}, "run_times": {"this_property": ["Our DFT code, r²SCAN+rVV10 single point with density of states (7 atoms, 5×5×5 k-mesh, 11×11×11 k-mesh for the density of states): 31 s on 16 vCPUs (Intel Xeon)."]}}